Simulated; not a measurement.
{"formula": "GaP", "space_group": "F-43m", "property": "a dopant's or impurity's charge states, levels and formation energy", "of": {"defect": "Pd on Ga's site"}, "series": ["Guests on Ga's site in GaP (F-43m)", "Pd on Ga's site in different crystals"], "results": {"r²SCAN": {"method": {"name": "r²SCAN supercell at one k-point, searched from several starting structures in PBEsol, corrected for its size, and set against HSE06's band edges, with the energies of the states that are stable or nearly so from a larger supercell of 128 atoms", "program": "VASP 6.6.1 for the supercells and the alignment of the band edges, and our DFT code for the host's permittivities, gap in HSE06 and competing phases, with our own scripts for the search, the relaxations and the size correction", "known_error": "As it's run here, against 33 measured levels of 4d and 5d metals on a site (21 in Si or Ge), this method was 0.18 eV off on average, or 14% of the gap (35% at worst), and mostly too high, where guessing mid-gap is 26% off. Any that it didn't find in the gap (5) count as at its edge. That passed our mark. The tests of the method as it's run here weren't blind: the calculation, and our rules for which values count, were refined after results on those cases had been seen, though nothing was fitted to them. Formation energies were checked only for 8 interstitial 3d metals in Si, and were 0.43 eV (16%) from measured ones on average, and mostly too low.", "formation_energies": "They are VASP's, all lowered by 0.01 eV, which is our DFT code's difference from it on single points at a charge of −1, each with its own elements. That is because VASP's PAW files here are lighter."}, "values": {"host_band_gap_in_HSE06_eV": 2.26, "stable_charges": [0, -1, -2, -3], "further_charges_may_be_stable": true, "transition_levels": [{"charges": "0/-1", "above_valence_band_eV": 0.78, "below_conduction_band_eV": 1.48}, {"charges": "-1/-2", "above_valence_band_eV": 1.54, "below_conduction_band_eV": 0.72}, {"charges": "-2/-3", "above_valence_band_eV": 2.13, "below_conduction_band_eV": 0.13}], "formation_energy_with_fermi_level_at_valence_band_top_eV": {"0": 2.21, "-1": 3.0, "-2": 4.53, "-3": 6.66}, "formation_energy_with_fermi_level_in_mid_gap_eV": 1.87, "growth_for_these_energies": {"favours_the_defect": "most", "chemical_potentials_from_elements_at_0_K_eV": {"Pd": -0.68, "Ga": -0.64}, "in_equilibrium_with": ["solid PdP₂ from the Materials Project", "solid PdGa from the Materials Project"]}, "unpaired_electrons": {"0": 1, "-1": null, "-2": 1, "-3": 0}, "capture_of_a_carrier": {"charge_before": 0, "captures": "electron", "zero_phonon_line_eV": 1.48, "relaxation_energy_eV": 0.12, "mean_phonon_energy_meV": 33, "huang_rhys_factor": 3.5, "classical_barrier_to_nonradiative_capture_eV": 3.99, "emission_peak_if_radiative_eV": 1.36, "emission_width_at_300_K_eV": 0.19}}, "bader_charges": {"method": "Bader's partition of r²SCAN's density in our DFT code, on VASP's structures and spins, in units of e. They are usually much smaller than formal charges.", "by_the_cell's_charge": {"+1": {"guest": 0.0, "atom_that_it_replaces": 0.92, "nearest_neighbours": [{"element": "P", "count": 4, "mean_charge": -0.63, "in_the_perfect_crystal": -0.92}]}, "0": {"guest": -0.04, "atom_that_it_replaces": 0.92, "nearest_neighbours": [{"element": "P", "count": 4, "mean_charge": -0.68, "in_the_perfect_crystal": -0.92}]}, "−1": {"guest": -0.05, "atom_that_it_replaces": 0.92, "nearest_neighbours": [{"element": "P", "count": 4, "mean_charge": -0.75, "in_the_perfect_crystal": -0.92}]}, "−2": {"guest": -0.16, "atom_that_it_replaces": 0.92, "nearest_neighbours": [{"element": "P", "count": 4, "mean_charge": -0.77, "in_the_perfect_crystal": -0.92}]}, "−3": {"guest": -0.27, "atom_that_it_replaces": 0.92, "nearest_neighbours": [{"element": "P", "count": 4, "mean_charge": -0.79, "in_the_perfect_crystal": -0.92}]}}}, "second_code": {"method": "Our DFT code repeated the stable states in r²SCAN as single points on VASP's structures and spins, with its own PAW files and its own energies of the elements. It then searched each for a lower electronic state, with the spin free and the atoms held. The structures, the band edges, any change in a larger supercell and any hydrogen-like estimate are taken from the first calculation, so those aren't checked.", "levels_above_valence_band": {"(0/−1)": {"VASP_eV": 0.78, "dft_eV": 0.78, "difference_as_percent_of_the_gap": -0.3}, "(−1/−2)": {"VASP_eV": 1.54, "dft_eV": 1.52, "difference_as_percent_of_the_gap": -0.9}, "(−2/−3)": {"VASP_eV": 2.13, "dft_eV": 2.11, "difference_as_percent_of_the_gap": -0.9}}, "formation_energy_from_the_elements_in_mid_gap": {"VASP_eV": 1.84, "dft_eV": 1.83, "difference_as_percent": -0.3}, "search_by_charge": {"+1": "It found no state more than 0.05 eV lower.", "0": "It found no state more than 0.05 eV lower.", "−1": "It found no state more than 0.05 eV lower.", "−2": "It found no state more than 0.05 eV lower.", "−3": "It found no state more than 0.05 eV lower."}}, "g0w0": {"method": "Our DFT code ran G₀W₀ from r²SCAN, without spin–orbit coupling, on the host's own cell, with a k-mesh of 4×4×4, and on the defect's closed shells, with the supercell's 54 sites and one k-point. A closed shell's quasiparticle gives the level with the atoms held, and our own code corrects that for the cell's size, taking its charge as a point. VASP's energy of the relaxation that follows is added where an electron leaves, and subtracted where one arrives. A level that takes several electrons at once is the mean of its steps. These levels weren't converged in the cell's size or checked against measurements, and a d or f level can depend strongly on the functional from which G₀W₀ starts.", "host's_gap_eV": 2.4, "levels": {"(−2/−3)": {"r²SCAN's_level_as_percent_of_HSE06's_gap": 94, "G₀W₀'s_level_above_its_valence_band_eV": 2.25, "as_percent_of_its_gap": 93, "steps": [{"from_charge": -3, "to_charge": -2, "G₀W₀'s_level_with_the_atoms_held_eV": 2.25, "r²SCAN's_relaxation_energy_eV": 0.12, "change_in_a_larger_supercell_eV": -0.13}]}}}}, "HSE06": {"method": {"name": "HSE06 supercell at one k-point, with the atoms relaxed from where r²SCAN left them after a search in PBEsol, and corrected for its size, with r²SCAN's changes of energy in a larger supercell of 128 atoms", "program": "Our DFT code, after the semilocal runs in VASP 6.6.1, with our own scripts for the search, the relaxations and the size correction", "known_error": "As it's run here, against 33 measured levels of 4d and 5d metals on a site (21 in Si or Ge), this method was 0.12 eV off on average, or 10% of the gap (32% at worst), and mostly too high, where guessing mid-gap is 26% off. Any that it didn't find in the gap (6) count as at its edge. That passed our mark. The tests of the method as it's run here weren't blind: the calculation, and our rules for which values count, were refined after results on those cases had been seen, though nothing was fitted to them."}, "values": {"host_band_gap_eV": 2.26, "stable_charges": [1, 0, -1, -2, -3], "transition_levels": [{"charges": "+1/0", "above_valence_band_eV": 0.36, "below_conduction_band_eV": 1.9}, {"charges": "0/-1", "above_valence_band_eV": 0.64, "below_conduction_band_eV": 1.62}, {"charges": "-1/-2", "above_valence_band_eV": 1.48, "below_conduction_band_eV": 0.78}, {"charges": "-2/-3", "above_valence_band_eV": 2.11, "below_conduction_band_eV": 0.15}]}}, "DD-RSH-CAM": {"method": {"name": "DD-RSH-CAM supercell at one k-point, with the atoms relaxed from where r²SCAN left them after a search in PBEsol, and corrected for its size, with r²SCAN's changes of energy in a larger supercell of 128 atoms", "program": "Our DFT code, after the semilocal runs in VASP 6.6.1, with our own scripts for the search, the relaxations and the size correction", "known_error": "As it's run here, against 31 measured levels of 4d and 5d metals on a site (21 in Si or Ge), this method was 0.17 eV off on average, or 13% of the gap (32% at worst), and mostly too high, where guessing mid-gap is 25% off. Any that it didn't find in the gap (6) count as at its edge. That passed our mark. It gave no value for 2 more. The tests of the method as it's run here weren't blind: the calculation, and our rules for which values count, were refined after results on those cases had been seen, though nothing was fitted to them."}, "values": {"host_band_gap_eV": 2.31, "stable_charges": [1, 0, -1, -2, -3], "transition_levels": [{"charges": "+1/0", "above_valence_band_eV": 0.44, "below_conduction_band_eV": 1.87}, {"charges": "0/-1", "above_valence_band_eV": 0.68, "below_conduction_band_eV": 1.63}, {"charges": "-1/-2", "above_valence_band_eV": 1.57, "below_conduction_band_eV": 0.74}, {"charges": "-2/-3", "above_valence_band_eV": 2.22, "below_conduction_band_eV": 0.09}]}}}, "formation_energy_from_the_elements_in_mid_gap": {"about": "The guest comes from its element at 0 K, and any atom that it replaces returns to its own, so no compound limits their chemical potentials. The Fermi level is in the middle of HSE06's gap, and each method has its own lowest charge there. The elements have r²SCAN's structures and magnetic orders in each method, but for weak moments and moves worth under 0.05 eV, and any change that r²SCAN found in a larger supercell is added in each. Unless it's noted otherwise, the r²SCAN and rev-vdW-DF2 values are VASP's, shifted by our DFT code's difference from it on single points in r²SCAN. The HSE06 value comes from the same code and supercells as its levels, with no dispersion forces. The rev-vdW-DF2 value comes from single points in VASP on r²SCAN's structures and spins, at each charge within 0.5 eV of the lowest in r²SCAN. HSE06's and rev-vdW-DF2's formation energies haven't been checked against measurements. HSE06's value rests on elemental Pd, and a hybrid is poorly suited to a metal with partly filled d bands.", "r²SCAN": {"program": "VASP, shifted towards our DFT code", "charge": -1, "energy_eV": 1.83}, "HSE06": {"program": "our DFT code", "charge": -1, "energy_eV": 1.74, "by_charge_with_fermi_level_at_valence_band_top_eV": {"+1": 1.87, "0": 2.23, "−1": 2.87, "−2": 4.35, "−3": 6.46}}, "rev-vdW-DF2": {"program": "VASP, shifted towards our DFT code", "charge": -1, "energy_eV": 1.67}, "agreement": {"on_the_sign": "they agree", "spread_eV": 0.16, "spread_as_percent_of_the_mean_size": 9}}, "explaining_quantities": {"about": "These are for the first supercell, and the charges that came out stable, except those whose energy is only an estimate. Each functional relaxes from the last one's structure, and stops once it's predicted to gain under 8 meV more (16 in r²SCAN, after its first step), so distances may be a few hundredths of an Å off its own minimum, or still the last one's. One k-point can split bonds that should be equal, by as much as 6% for a soft centre in a narrow gap, and so a splitting of that size doesn't show a real distortion. A guest's move off its site may be false too. Orbitals are Kohn–Sham ones at the supercell's one k-point, which misses the band edges, and count from that functional's own valence-band top with no correction for the cell's charge, so they aren't transition levels. The nearest atoms needn't all be bonded.", "host_band_edges_on_r²SCAN's_structure_with_the_mean_potentials_aligned": {"r²SCAN": {"valence_band_top_eV": 0.0, "conduction_band_bottom_eV": 1.85}, "HSE06": {"valence_band_top_eV": -0.25, "conduction_band_bottom_eV": 2.01}}, "host_static_permittivity_in_r²SCAN_principal_values": [11.4, 11.4, 11.4], "r²SCAN": {"moments_and_shares": "within VASP's atomic spheres", "nearest_atoms_of_the_replaced_atom_Å": {"P": [2.36, 2.36, 2.36, 2.36]}, "by_charge": {"+1": {"is_settled": false, "nearest_atoms_Å": {"P": [2.3, 2.32, 2.37, 2.37]}, "guest_off_its_site_Å": 0.18, "largest_move_of_a_host_atom_Å": 0.2, "the_cell's_moment_μB": 0, "highest_filled_orbital": {"eV": -0.32, "percent_on_the_guest": 28}, "lowest_empty_orbital": {"eV": 0.46, "percent_on_the_guest": 39}}, "0": {"nearest_atoms_Å": {"P": [2.33, 2.34, 2.35, 2.35]}, "guest_off_its_site_Å": 0.11, "largest_move_of_a_host_atom_Å": 0.11, "the_cell's_moment_μB": 1, "moment_on_the_guest_μB": 0.32, "highest_filled_orbital": {"eV": 0.28, "percent_on_the_guest": 38}, "lowest_empty_orbital": {"eV": 0.58, "percent_on_the_guest": 33}}, "-1": {"is_settled": false, "nearest_atoms_Å": {"P": [2.33, 2.33, 2.38, 2.38]}, "guest_off_its_site_Å": 0.13, "largest_move_of_a_host_atom_Å": 0.11, "the_cell's_moment_μB": 2, "moment_on_the_guest_μB": 0.61, "highest_filled_orbital": {"eV": 0.52, "percent_on_the_guest": 32}, "lowest_empty_orbital": {"eV": 0.97, "percent_on_the_guest": 47}}, "-2": {"nearest_atoms_Å": {"P": [2.33, 2.33, 2.33, 2.33]}, "guest_off_its_site_Å": 0.04, "largest_move_of_a_host_atom_Å": 0.08, "the_cell's_moment_μB": 1, "moment_on_the_guest_μB": 0.33, "highest_filled_orbital": {"eV": 0.88, "percent_on_the_guest": 49}, "lowest_empty_orbital": {"eV": 1.41, "percent_on_the_guest": 48}}, "-3": {"nearest_atoms_Å": {"P": [2.29, 2.3, 2.32, 2.32]}, "guest_off_its_site_Å": 0.02, "largest_move_of_a_host_atom_Å": 0.09, "the_cell's_moment_μB": 0, "highest_filled_orbital": {"eV": 1.36, "percent_on_the_guest": 48}, "lowest_empty_orbital": {"eV": 2.33, "percent_on_the_guest": 2}}}}, "HSE06": {"moments_and_shares": "Hirshfeld's and Voronoi's, in our DFT code", "nearest_atoms_of_the_replaced_atom_Å": {"P": [2.36, 2.36, 2.36, 2.36]}, "by_charge": {"+1": {"nearest_atoms_Å": {"P": [2.3, 2.31, 2.37, 2.37]}, "guest_off_its_site_Å": 0.23, "largest_move_of_a_host_atom_Å": 0.23, "the_cell's_moment_μB": 0, "highest_filled_orbital": {"eV": -0.38, "percent_on_the_guest": 5}, "lowest_empty_orbital": {"eV": 0.79, "percent_on_the_guest": 21}}, "0": {"nearest_atoms_Å": {"P": [2.33, 2.33, 2.34, 2.34]}, "guest_off_its_site_Å": 0.12, "largest_move_of_a_host_atom_Å": 0.12, "the_cell's_moment_μB": 1, "moment_on_the_guest_μB": 0.35, "highest_filled_orbital": {"eV": 0.12, "percent_on_the_guest": 21}, "lowest_empty_orbital": {"eV": 0.93, "percent_on_the_guest": 24}}, "-1": {"nearest_atoms_Å": {"P": [2.32, 2.33, 2.37, 2.37]}, "guest_off_its_site_Å": 0.15, "largest_move_of_a_host_atom_Å": 0.11, "the_cell's_moment_μB": 2, "moment_on_the_guest_μB": 0.7, "highest_filled_orbital": {"eV": 0.37, "percent_on_the_guest": 18}, "lowest_empty_orbital": {"eV": 1.41, "percent_on_the_guest": 32}}, "-2": {"nearest_atoms_Å": {"P": [2.32, 2.32, 2.33, 2.33]}, "guest_off_its_site_Å": 0.05, "largest_move_of_a_host_atom_Å": 0.1, "the_cell's_moment_μB": 1, "moment_on_the_guest_μB": 0.39, "highest_filled_orbital": {"eV": 0.72, "percent_on_the_guest": 24}, "lowest_empty_orbital": {"eV": 1.91, "percent_on_the_guest": 35}}, "-3": {"nearest_atoms_Å": {"P": [2.28, 2.29, 2.32, 2.32]}, "guest_off_its_site_Å": 0.02, "largest_move_of_a_host_atom_Å": 0.1, "the_cell's_moment_μB": 0, "highest_filled_orbital": {"eV": 1.22, "percent_on_the_guest": 31}, "lowest_empty_orbital": {"eV": 2.76, "percent_on_the_guest": 1}}}}, "DD-RSH-CAM": {"moments_and_shares": "Hirshfeld's and Voronoi's, in our DFT code", "nearest_atoms_of_the_replaced_atom_Å": {"P": [2.36, 2.36, 2.36, 2.36]}, "by_charge": {"+1": {"nearest_atoms_Å": {"P": [2.29, 2.3, 2.36, 2.36]}, "guest_off_its_site_Å": 0.23, "largest_move_of_a_host_atom_Å": 0.23, "the_cell's_moment_μB": 0, "highest_filled_orbital": {"eV": -0.37, "percent_on_the_guest": 5}, "lowest_empty_orbital": {"eV": 0.95, "percent_on_the_guest": 20}}, "0": {"nearest_atoms_Å": {"P": [2.33, 2.33, 2.33, 2.34]}, "guest_off_its_site_Å": 0.12, "largest_move_of_a_host_atom_Å": 0.12, "the_cell's_moment_μB": 1, "moment_on_the_guest_μB": 0.38, "highest_filled_orbital": {"eV": 0.12, "percent_on_the_guest": 19}, "lowest_empty_orbital": {"eV": 1.05, "percent_on_the_guest": 22}}, "-1": {"nearest_atoms_Å": {"P": [2.32, 2.33, 2.36, 2.36]}, "guest_off_its_site_Å": 0.16, "largest_move_of_a_host_atom_Å": 0.12, "the_cell's_moment_μB": 2, "moment_on_the_guest_μB": 0.74, "highest_filled_orbital": {"eV": 0.33, "percent_on_the_guest": 15}, "lowest_empty_orbital": {"eV": 1.61, "percent_on_the_guest": 32}}, "-2": {"nearest_atoms_Å": {"P": [2.31, 2.32, 2.33, 2.33]}, "guest_off_its_site_Å": 0.05, "largest_move_of_a_host_atom_Å": 0.1, "the_cell's_moment_μB": 1, "moment_on_the_guest_μB": 0.43, "highest_filled_orbital": {"eV": 0.71, "percent_on_the_guest": 27}, "lowest_empty_orbital": {"eV": 2.14, "percent_on_the_guest": 35}}, "-3": {"nearest_atoms_Å": {"P": [2.27, 2.28, 2.31, 2.31]}, "guest_off_its_site_Å": 0.03, "largest_move_of_a_host_atom_Å": 0.1, "the_cell's_moment_μB": 0, "highest_filled_orbital": {"eV": 1.21, "percent_on_the_guest": 28}, "lowest_empty_orbital": {"eV": 2.83, "percent_on_the_guest": 1}}}}}, "structure": {"host": {"relaxed_in": "r²SCAN", "relaxed_by": "our DFT code", "cell": {"a": 5.452}, "sites": [["Ga", "4a", 0, 0, 0], ["P", "4c", 0.25, 0.25, 0.25]], "starting_structure": "a measured one from the Crystallography Open Database"}, "defect_in_r²SCAN": {"supercell_vectors_Å": [[-8.178, 0.0, 8.178], [0.0, 8.178, 8.178], [-8.178, 8.178, 0.0]], "the_16_nearest_atoms_from_the_guest_by_charge_Å": {"+1, not settled": [["P", 1.45, 1.03, 1.46], ["P", -1.46, 1.05, -1.46], ["P", 1.32, -1.45, -1.33], ["P", -1.33, -1.45, 1.33], ["Ga", 2.73, 2.51, 0.01], ["Ga", 0.02, 2.51, 2.74], ["Ga", -2.74, 2.51, -0.03], ["Ga", -0.04, 2.51, -2.75], ["Ga", 2.73, -0.1, -2.75], ["Ga", -2.74, -0.1, 2.73], ["Ga", 2.71, -2.85, 0.01], ["Ga", 0.01, -2.85, 2.71], ["Ga", -2.72, -2.85, -0.03], ["Ga", -0.03, -2.85, -2.72], ["Ga", 2.81, -0.23, 2.81], ["Ga", -2.81, -0.22, -2.81]], "0": [["P", 1.42, 1.18, 1.43], ["P", -1.42, 1.19, -1.43], ["P", -1.29, -1.46, 1.31], ["P", 1.3, -1.46, -1.31], ["Ga", 2.72, 2.6, 0.03], ["Ga", -2.72, 2.6, -0.04], ["Ga", 0.03, 2.6, 2.72], ["Ga", -0.04, 2.61, -2.73], ["Ga", -2.7, -0.07, 2.7], ["Ga", 2.69, -0.07, -2.71], ["Ga", -2.7, -2.81, -0.02], ["Ga", 2.71, -2.81, 0.01], ["Ga", -2.76, -0.1, -2.76], ["Ga", -0.01, -2.81, -2.72], ["Ga", 2.76, -0.11, 2.77], ["Ga", 0.01, -2.82, 2.72]], "-1, not settled": [["P", 1.42, 1.16, 1.42], ["P", -1.42, 1.18, -1.43], ["P", -1.32, -1.45, 1.34], ["P", 1.34, -1.45, -1.33], ["Ga", -2.72, 2.56, -0.05], ["Ga", 0.04, 2.56, 2.72], ["Ga", 2.72, 2.56, 0.04], ["Ga", -0.04, 2.56, -2.73], ["Ga", -2.71, -0.13, 2.71], ["Ga", 2.71, -0.13, -2.71], ["Ga", -2.75, -0.12, -2.76], ["Ga", -2.7, -2.82, 0.01], ["Ga", 2.76, -0.13, 2.76], ["Ga", 0.02, -2.82, -2.71], ["Ga", 2.71, -2.82, -0.02], ["Ga", -0.02, -2.82, 2.71]], "-2": [["P", -1.36, 1.31, -1.36], ["P", -1.3, -1.42, 1.31], ["P", 1.3, -1.42, -1.31], ["P", 1.36, 1.32, 1.37], ["Ga", 2.67, -0.07, -2.68], ["Ga", -2.67, -0.07, 2.68], ["Ga", 2.7, 2.68, 0.06], ["Ga", -2.7, 2.68, -0.06], ["Ga", -0.06, 2.68, -2.7], ["Ga", 0.06, 2.68, 2.71], ["Ga", 2.7, 0.02, 2.71], ["Ga", -2.7, 0.02, -2.71], ["Ga", 2.7, -2.76, -0.03], ["Ga", -2.7, -2.76, 0.03], ["Ga", -0.03, -2.76, 2.71], ["Ga", 0.02, -2.76, -2.71]], "-3": [["P", -1.33, 1.31, -1.33], ["P", 1.33, 1.31, 1.33], ["P", 1.34, -1.35, -1.34], ["P", -1.34, -1.35, 1.34], ["Ga", -0.07, 2.67, -2.7], ["Ga", -2.69, 2.67, -0.07], ["Ga", 0.07, 2.67, 2.7], ["Ga", -2.69, 0.06, -2.69], ["Ga", 2.7, 2.67, 0.07], ["Ga", 2.69, 0.06, 2.69], ["Ga", 2.69, -2.71, -0.07], ["Ga", 0.07, -2.71, -2.69], ["Ga", -0.07, -2.71, 2.69], ["Ga", -2.69, -2.71, 0.07], ["Ga", -2.7, -0.08, 2.7], ["Ga", 2.7, -0.08, -2.7]]}}}, "notes": {"on all the methods": ["Charges from +1 to −3 were calculated, in a supercell of 54 atoms whose images lie 11.6 Å apart. There, at one mean-value k-point, away from Γ, VASP relaxed 45 defect structures with PBEsol, and then, with r²SCAN, the best at each charge that the defect held. A relaxation stops, often at its first step in the second functional, once it is predicted to gain under 4 meV more in the first or 8 meV in the second (16 after its first step), and that gain is counted. One that runs out of steps may have up to 50 meV left. The size correction (after Kumagai and Oba) uses a static permittivity of 11.4. Of the structures in PBEsol, 28 began from random distortions, at charges of +1, 0, −1, −2 and −3. Where PBEsol left other forms near the best there, the lowest few were relaxed in r²SCAN too. That stage found no clearly lower state that is counted.", "Only the nearest neighbours are listed, so longer bonds may be left out.", "Every value leaves out spin–orbit coupling, which in r²SCAN narrows the host's gap by 0.03 eV (1%).", "The host was relaxed with its symmetry kept. On a coarser k-mesh that both codes took, VASP's gap with the supercell's PAW files differs from our DFT code's in HSE06 by +0.000 eV (+0.0%), and in DD-RSH-CAM by +0.011 eV (+0.5%).", "DD-RSH-CAM's share of exact exchange comes from the electronic permittivity in r²SCAN, and wasn't made self-consistent. Fitted to the screening in the random-phase approximation on r²SCAN's bands, its inverse range is 1.25 Å⁻¹.", "The search can still miss a lower structure. In 91 settled defects of a random sample, twelve further random starting structures at each charge that they held lowered the least energy at some Fermi level by over 0.1 eV in 11, in r²SCAN's first supercell. The median of those falls was 0.4 eV (17% of the gap), and the largest 1.9 eV. Counting unstable charges too, 27 of 424 states fell by over 0.1 eV. This record's values include no such further random structures.", "To scale any error here, 0.1 eV is 4.4% of this crystal's gap in HSE06. The tests and other runs of ours that the methods' notes cite mostly used earlier builds of the programs."], "on r²SCAN": ["Aligned by the mean electrostatic potential, HSE06's valence-band top lies 0.25 eV below r²SCAN's, and its conduction-band bottom 0.16 eV above r²SCAN's, whose gap is 1.85 eV with the supercell's settings. Unless it is said below, a deep level stays put while those edges move, so its depth changes by that edge's shift.", "With r²SCAN, VASP also relaxed the states that are stable or nearly so in a larger supercell, of 128 atoms whose images lie 15.4 Å apart, and corrected them likewise. That changed their energies by +0.20 eV at +1, +0.21 eV at 0, +0.09 eV at −1, +0.09 eV at −2 and −0.04 eV at −3. The results include those changes, while the structures and the relaxation that follows a capture are the first cell's. Any other charge takes the change of the nearest one that was repeated. Counting from the valence-band top, the first cell alone gave (+1/0) at 0.46 eV; (0/−1) at 0.90 eV; (−1/−2) at 1.54 eV; (−2/−3) at 2.26 eV. Not all of that is settled. A still larger cell might move (0/−1) and (−2/−3) by up to as much again, either way.", "It isn't clear whether one of its orbitals shifts with a band edge from r²SCAN to HSE06, which leaves its donor level (between 1.79 and 2.26 eV below the conduction-band bottom) unsettled.", "At a charge of −1, with two unpaired electrons and 46% of the atoms' spin on one Pd, it has 4 P at 2.33 to 2.38 Å, where Ga had 4 P at 2.36 Å. At a charge of −2, with one unpaired electron and 47% of the atoms' spin on one Pd, it has 4 P at 2.33 Å, where Ga had 4 P at 2.36 Å. At a charge of 0, with one unpaired electron and 45% of the atoms' spin on one Pd, it has 4 P at 2.34 Å, where Ga had 4 P at 2.36 Å. At a charge of +1, it has 4 P at 2.30 to 2.37 Å, where Ga had 4 P at 2.36 Å. At a charge of −3, it has 4 P at 2.29 to 2.32 Å, where Ga had 4 P at 2.36 Å.", "The atoms then move, by 1.1 amu^½ Å in mass-weighted distance, and give 0.12 eV to phonons, so the emission peaks at 1.36 eV. Of that relaxation, 0.03 eV is the correction for the cell's size, mostly for the ions' polarisation beyond it. The motion and its forces are only those within the cell. By the forces that set off that motion, the phonons' mean energy is 33 meV, and so the Huang–Rhys factor is 3.5. That makes the band 0.14 eV wide at half its height in the cold, and 0.19 eV at 300 K. The two states' parabolas cross 4.0 eV up, which is the classical barrier to capture without light. Any error in HSE06's gap passes into these energies. Stiff modes rule the phonons' mean energy, so the Huang–Rhys factor is a lower bound. This isn't the light of a transition within Pd's own d or f shells, which wasn't calculated. In our tests of an earlier version of this method in GaN, emission peaks were 0.15 to 0.9 eV too low, or 4 to 26% of its gap.", "Where Pd has a partly filled d or f shell, its levels are less sure, since r²SCAN misplaces such a shell. The spin isn't settled, since in the first supercell, with no unpaired electrons the charge of −1 lies only about 0.04 eV higher than with two. That near the conduction-band bottom, and at so high a charge, (−2/−3) may not lie in the gap at all, given the error of the correction for the cell's size.", "The energy at a charge of +1 turns on whether one of its orbitals shifts with a band edge from r²SCAN to HSE06, so neither that nor its levels are settled. Whether a charge more positive than 0 is stable isn't known, since that turns on an energy that this method can't give.", "These numbers aren't settled, and are only for information. With the Fermi level at the valence-band top, the formation energy came out at 1.74 eV at a charge of +1. Counted from the valence-band top, the runs put the level (+1/0) at 0.47 eV.", "With the Fermi level less than 0.04 eV below the conduction-band bottom its energy is below zero, so it would form until it had pushed the Fermi level back.", "The level (−2/−3) lies inside r²SCAN's own conduction band, and would leave the gap if it moved with that edge to HSE06's.", "The chemical potentials rest on energies at 0 K in r²SCAN, by our DFT code, of the elements, the host and any competing phases, each relaxed within its symmetry and searched for lower magnetic states in small cells. Those phases were picked from lists of known and predicted crystals by earlier calculations and learned potentials' estimates, so one may have been missed. Unmeasured cells that seem to be only the host with a little of the guest weren't counted."], "on HSE06": ["Our DFT code then relaxed the perfect cell and seven of the defect's structures in HSE06, on the same lattice. The perfect cell's atoms hardly moved. The valence-band top is the perfect cell's highest level, moved by HSE06's step from its k-point to the true top, and the gap of 2.3 eV is HSE06's by our DFT code.", "At each structure's end our DFT code searched for a lower electronic state, with the net spin free. The atoms were held in that search, so it can miss a state that is lower only once they have moved. For the states that count it found none more than 0.03 eV lower.", "With r²SCAN, VASP also relaxed the states that are stable or nearly so in a larger supercell, of 128 atoms whose images lie 15.4 Å apart, and corrected them likewise. That changed their energies by +0.20 eV at +1, +0.21 eV at 0, +0.09 eV at −1, +0.09 eV at −2 and −0.04 eV at −3. HSE06 wasn't run in that cell, and its energies at those charges are given the same changes. A still larger cell might move a level by up to as much again, either way. Any other charge takes the change of the nearest one that was repeated.", "Counting from the valence-band top, the study from r²SCAN's energies, in the same gap, has (+1/0) at 0.47 eV; (0/−1) at 0.78 eV; (−1/−2) at 1.54 eV; (−2/−3) at 2.13 eV. Not all of that study's levels are settled.", "At a charge of −1, with two unpaired electrons and 35% of the atoms' spin on one Pd, it has 4 P at 2.32 to 2.37 Å, where Ga had 4 P at 2.36 Å. At a charge of 0, with one unpaired electron and 47% of the atoms' spin on one Pd and one P, it has 4 P at 2.34 Å, where Ga had 4 P at 2.36 Å. At a charge of −2, with one unpaired electron and 39% of the atoms' spin on one Pd, it has 4 P at 2.32 Å, where Ga had 4 P at 2.36 Å. At a charge of +1, it has 4 P at 2.30 to 2.37 Å, where Ga had 4 P at 2.36 Å. At a charge of −3, it has 4 P at 2.28 to 2.32 Å, where Ga had 4 P at 2.36 Å.", "The defect's own relaxation in HSE06 gained 0.01 eV at +1, 0.01 eV at 0, 0.01 eV at −1, 0.01 eV at −2 and 0.01 eV at −3.", "Of that relaxation, 0.03 eV is the correction for the cell's size, mostly for the ions' polarisation beyond it. The motion and its forces are only those within the cell. By the forces that set off that motion, the phonons' mean energy is 29 meV, and so the Huang–Rhys factor is 7.5. That makes the band 0.18 eV wide at half its height in the cold, and 0.26 eV at 300 K. The two states' parabolas cross 1.9 eV up, which is the classical barrier to capture without light. Any error in HSE06's gap passes into these energies. Stiff modes rule the phonons' mean energy, so the Huang–Rhys factor is a lower bound. This isn't the light of a transition within Pd's own d or f shells, which wasn't calculated. This hybrid's light, as it's calculated here, wasn't checked against measurement.", "Where Pd has a partly filled d or f shell, its levels are less sure, since its starting structures and spins come from semilocal functionals, and a hybrid too can misplace such a shell. That near the conduction-band bottom, and at so high a charge, (−2/−3) may not lie in the gap at all, given the error of the correction for the cell's size."], "on DD-RSH-CAM": ["Our DFT code then relaxed the perfect cell and seven of the defect's structures in DD-RSH-CAM, on the same lattice. The perfect cell's atoms hardly moved. The valence-band top is the perfect cell's highest level, moved by DD-RSH-CAM's step from its k-point to the true top, and the gap of 2.3 eV is DD-RSH-CAM's by our DFT code. DD-RSH-CAM's share of exact exchange falls from 100% at short range to 11% at long range, which is the inverse of the crystal's electronic permittivity, and is half way between at 0.4 Å.", "At each structure's end our DFT code searched for a lower electronic state, with the net spin free. The atoms were held in that search, so it can miss a state that is lower only once they have moved. For the states that count it found none more than 0.03 eV lower.", "With r²SCAN, VASP also relaxed the states that are stable or nearly so in a larger supercell, of 128 atoms whose images lie 15.4 Å apart, and corrected them likewise. That changed their energies by +0.20 eV at +1, +0.21 eV at 0, +0.09 eV at −1, +0.09 eV at −2 and −0.04 eV at −3. DD-RSH-CAM wasn't run in that cell, and its energies at those charges are given the same changes. A still larger cell might move a level by up to as much again, either way. Any other charge takes the change of the nearest one that was repeated.", "Counting from the valence-band top, the study from r²SCAN's energies, in HSE06's gap of 2.3 eV, has (+1/0) at 0.47 eV; (0/−1) at 0.78 eV; (−1/−2) at 1.54 eV; (−2/−3) at 2.13 eV. Not all of that study's levels are settled.", "At a charge of −1, with two unpaired electrons and 37% of the atoms' spin on one Pd, it has 4 P at 2.32 to 2.36 Å, where Ga had 4 P at 2.36 Å. At a charge of 0, with one unpaired electron and 36% of the atoms' spin on one Pd, it has 4 P at 2.33 Å, where Ga had 4 P at 2.36 Å. At a charge of −2, with one unpaired electron and 43% of the atoms' spin on one Pd, it has 4 P at 2.32 Å, where Ga had 4 P at 2.36 Å. At a charge of +1, it has 4 P at 2.29 to 2.36 Å, where Ga had 4 P at 2.36 Å. At a charge of −3, it has 4 P at 2.27 to 2.31 Å, where Ga had 4 P at 2.36 Å.", "The defect's own relaxation in DD-RSH-CAM gained 0.02 eV at +1, 0.01 eV at 0, 0.01 eV at −1, 0.01 eV at −2 and 0.01 eV at −3.", "Of that relaxation, 0.03 eV is the correction for the cell's size, mostly for the ions' polarisation beyond it. The motion and its forces are only those within the cell. By the forces that set off that motion, the phonons' mean energy is 28 meV, and so the Huang–Rhys factor is 7.9. That makes the band 0.19 eV wide at half its height in the cold, and 0.27 eV at 300 K. The two states' parabolas cross 2.0 eV up, which is the classical barrier to capture without light. Any error in DD-RSH-CAM's gap passes into these energies. Stiff modes rule the phonons' mean energy, so the Huang–Rhys factor is a lower bound. This isn't the light of a transition within Pd's own d or f shells, which wasn't calculated. This hybrid's light, as it's calculated here, wasn't checked against measurement.", "Where Pd has a partly filled d or f shell, its levels are less sure, since its starting structures and spins come from semilocal functionals, and a hybrid too can misplace such a shell. That near the conduction-band bottom, and at so high a charge, (−2/−3) may not lie in the gap at all, given the error of the correction for the cell's size."]}, "run_times": ["HSE06 single point, with a search for lower states, in our DFT code (54 atoms): 12 s on one H200.", "HSE06 relaxation, with a search for lower states, in our DFT code (54 atoms): 13 s on one H200.", "HSE06 band edges of the host in our DFT code (2 atoms): 6 s on 16 vCPUs (AMD EPYC).", "HSE06 relaxation, with a search for lower states, in our DFT code, 7 runs (54 atoms): 191 to 1,071 s each on 8 vCPUs (AMD EPYC, Intel Xeon).", "DD-RSH-CAM single point, with a search for lower states, in our DFT code (54 atoms): 22 s on one H200.", "DD-RSH-CAM relaxation, with a search for lower states, in our DFT code (54 atoms): 11 s on one H200.", "DD-RSH-CAM band edges of the host in our DFT code (2 atoms): 7 s on 16 vCPUs (AMD EPYC).", "DD-RSH-CAM relaxation, with a search for lower states, in our DFT code, 7 runs (54 atoms): 384 to 5,249 s each on 8 vCPUs (AMD EPYC, Intel Xeon).", "HSE06 single point, with a search for lower states, in our DFT code (54 atoms): 292 s on 8 vCPUs (AMD EPYC).", "DD-RSH-CAM single point, with a search for lower states, in our DFT code (54 atoms): 426 s on 8 vCPUs (AMD EPYC).", "HSE06 single point of a reference in our DFT code, 2 runs (1 to 4 atoms): 12 to 24 s each on 8 vCPUs (AMD EPYC).", "r²SCAN single point, with a search for lower states, in our DFT code, 6 runs (54 atoms): 23 to 210 s each on 8 vCPUs (AMD EPYC, Intel Xeon).", "r²SCAN single point of a reference in our DFT code, 2 runs (1 to 4 atoms): 3 to 4 s each on 8 vCPUs (AMD EPYC).", "G₀W₀ of the host in our DFT code (2 atoms): 15 s on 16 vCPUs (AMD EPYC).", "G₀W₀ of a doped supercell in our DFT code (54 atoms): 61 s on 16 vCPUs (Intel Xeon)."]}